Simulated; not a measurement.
{"title": "NH₂* → NH* + H*, at two bonded surface atoms (Ga–NH₂ and N–H) on GaN(11-20)", "sort": "decomposition of an adsorbed fragment", "process": "epitaxy on GaN from the vapour, or its doping, pretreatment or contamination", "equation": "NH₂* → NH* + H*", "surface": "GaN(11-20): the unreconstructed a-plane. It is clean but for the reacting site. The site is two bonded surface atoms (Ga and N), of which the first bears NH₂ and the second H. In the equation, * marks a group on the surface.", "series": [{"series": "decomposition of an adsorbed fragment, as the face changes (reaction: NH₂* → NH* + H*; crystal: GaN; cover of the other sites: none; other atom's group: H; at two bonded surface atoms (Ga–NH₂ and N–H))", "what_changes": "the face", "here": "(11-20)"}, {"series": "decomposition of an adsorbed fragment, as the reaction changes (crystal: GaN; face: (11-20); cover of the other sites: none; site: two bonded surface atoms; other atom's group: H)", "what_changes": "the reaction", "here": "NH₂* → NH* + H*, at two bonded surface atoms (Ga–NH₂ and N–H)"}, {"series": "decomposition of an adsorbed fragment, as the crystal changes (reaction: NH₂* → NH* + H*; face: (11-20); cover of the other sites: none; site: two bonded surface atoms; other atom's group: H)", "what_changes": "the crystal", "here": "GaN, at two bonded surface atoms (Ga–NH₂ and N–H)"}], "method": {"slab": "The slab has 5 atomic layers, and was built at the bulk's r²SCAN+rVV10 lattice constants. Its lowest layer is held, as is the underside's ending of H. The top's reconstruction and cover were chosen, and weren't tested against others. For this record DFT relaxed all but the 32 held atoms of the slab's 100 (Ga₄₀N₄₁H₁₉), in a periodic cell of 11.01 by 10.35 Å at 90° (1.14 nm²) that is 22.5 Å high.", "dft": "Plane-wave PAW DFT in our DFT code, with a cutoff of 510 eV (around which the plane waves fade out), a 2×2 mesh of k-points shifted from Γ by 0.5 and 0.5 of a step, Gaussian smearing of 0.02 eV and a dipole correction. Structures were converged on r²SCAN+rVV10's own forces, to 0.03 eV/Å unless a doubt says otherwise, by our optimiser, in which a learned potential only chooses the next point. Each energy is then a single point with a search for lower electronic states, magnetic ones included. The values in HSE06-D3(BJ), rev-vdW-DF2, RPBE and ωB97M-V are such single points on r²SCAN+rVV10's structures, and not those methods' own minima or saddles. RPBE has no dispersion term, so can put a state that dispersion binds, as it does a large adsorbed molecule, far too high.", "search": "Paths were searched with the potential PET-MAD (PET-MAD-S 1.6, learned from r²SCAN without spin), with D3(BJ) added. From 21 choices of reacting atoms it relaxed 97 poses with the bonds half made, tried to climb from 16 of them to saddles, and drove the bonds from 10 other starts, and found 22 paths, repeats included. The choices were of these sorts: the group's H moves to a surface N atom that is bonded to its site, and its N atom bonds to a surface N atom that is bonded to its site; the group's H moves to a surface N atom that is bonded to its site, and its N atom bonds to a surface N atom that is three or more bonds from its site; the group's H moves to a surface N atom that is bonded to its site, and its N atom bonds to a surface Ga atom that is two bonds from its site; the group's H moves to a surface N atom that is three or more bonds from its site, and its N atom bonds to a surface N atom that is bonded to its site; the group's H moves to a surface N atom that is three or more bonds from its site, and its N atom bonds to a surface N atom that is three or more bonds from its site; the group's H moves to a surface N atom that is three or more bonds from its site, and its N atom bonds to a surface Ga atom that is two bonds from its site; the group's H moves to a surface Ga atom that is two bonds from its site, and its N atom bonds to a surface N atom that is bonded to its site; the group's H moves to a surface Ga atom that is two bonds from its site, and its N atom bonds to a surface N atom that is three or more bonds from its site. 3 of the lowest paths were then tried in DFT. The record gives one that runs downhill from the gas if there is one, and otherwise the lowest, preferring those without side reactions. Each saddle has a negative curvature in DFT, and was followed down on both sides. A lower path, or another reaction altogether, may exist.", "zero_point_terms": "They are harmonic, from the vibrations of 11 atoms at and around the reacting bonds, with all the others held. Each is for r²SCAN+rVV10's own states, and needn't suit a method whose value is between others.", "warnings": "The optimiser's points go through the program's interface for dynamics, which can warn of a trajectory's energy whenever the search jumps to an unrelated structure. A real change of electronic state at a given structure shows against its single point, and is then listed as a doubt."}, "known_errors": ["This sort of step missed our check against measurements. Against a barrier that we estimated from the measured lifetime of SiH₃ on Si(001) and an assumed prefactor, with zero-point terms added and the lowest of our mechanisms, r²SCAN+rVV10 was 0.34 eV too low (36% of its size). On the same structures the error was 0.34 eV (37%) in HSE06-D3(BJ), 0.53 eV (56%) in rev-vdW-DF2, 0.40 eV (43%) in RPBE.", "In 94 random steps of this kind, a second search with two to four times the tries found a path more than 0.1 eV lower, or one with no barrier, in 6, where barriers averaged 1.0 eV. Six slower ones hadn't ended, and neither search can find a mechanism that wasn't among its routes.", "On our structures, mostly of non-metals, VASP's single points repeated 133 of r²SCAN+rVV10's barriers to 0.008 eV on average (1% of their mean size), and 159 reaction energies to 0.012 eV (1%). A finer k-mesh moved such values by under 0.01 eV on average (under 1%), and by 0.17 eV at most.", "Energies are electronic ones, extrapolated to no smearing, with no zero-point, thermal or entropy terms and no spin–orbit coupling. They hold for this slab and coverage, and the slab's size wasn't varied for this case."], "reacting_bonds": {"site_and_mechanism": "the group's H moves to a surface N atom that is three or more bonds from its site, and its N atom bonds to a surface Ga atom that is two bonds from its site", "bonds_to_form": ["H99–N4", "N98–Ga5"], "bonds_to_break": ["N98–H99"]}, "outcome": "One saddle was found on the path.", "values": [{"quantity": "barrier", "definition": "The energy of the saddle less that of the surface before the step.", "eV": {"r²SCAN+rVV10": 1.74, "HSE06-D3(BJ)": 1.8, "rev-vdW-DF2": 1.6, "RPBE": 1.71, "ωB97M-V": 1.94}, "agreement": "The slab's 4 methods with dispersion span 0.34 eV, or 20% of r²SCAN+rVV10's value.", "zero_point_term_to_add_eV": {"r²SCAN+rVV10": -0.12}}, {"quantity": "reverse barrier", "definition": "The energy of the saddle less that of the path's end.", "eV": {"r²SCAN+rVV10": 0.08, "HSE06-D3(BJ)": 0.09, "rev-vdW-DF2": 0.07, "RPBE": 0.09, "ωB97M-V": 0.16}, "agreement": "The slab's 4 methods with dispersion span 0.09 eV.", "zero_point_term_to_add_eV": {"r²SCAN+rVV10": -0.1}}, {"quantity": "reaction energy", "definition": "The energy of the path's end less that of the surface before the step. It's negative where the step releases energy. The product is the minimum in which this path ends, and may not be the lowest.", "eV": {"r²SCAN+rVV10": 1.66, "HSE06-D3(BJ)": 1.71, "rev-vdW-DF2": 1.53, "RPBE": 1.62, "ωB97M-V": 1.78}, "agreement": "The slab's 4 methods with dispersion agree on the sign, and span 0.25 eV, or 15% of r²SCAN+rVV10's value. RPBE, without dispersion, has the same sign as r²SCAN+rVV10.", "zero_point_term_to_add_eV": {"r²SCAN+rVV10": -0.02}}, {"quantity": "reaction energy to the lowest product found", "definition": "The same equation's energy, to the lowest product of a separate search over sites and conformers, which a learned potential proposed and DFT relaxed. No path to that product was calculated. This case's series take this value. Its route or site, before it relaxed: the group's H moves to a surface N atom that is bonded to its site, and its N atom bonds to a surface Ga atom that is two bonds from its site. In it Ga5 is bonded to N4, N98 and N7; N12 is bonded to H100, Ga10, Ga13 and Ga30; N98 is bonded to H99, Ga5 and Ga10; H100 is bonded to N12.", "eV": {"r²SCAN+rVV10": 1.48, "HSE06-D3(BJ)": 1.56, "rev-vdW-DF2": 1.39, "RPBE": 1.34, "ωB97M-V": 1.56}, "agreement": "The slab's 4 methods with dispersion agree on the sign, and span 0.17 eV, or 11% of r²SCAN+rVV10's value. RPBE, without dispersion, has the same sign as r²SCAN+rVV10."}], "rate_constants": {"about": "log₁₀ of rates in s⁻¹ over one saddle at one site, by harmonic transition-state theory. Each takes its method's energies, and r²SCAN+rVV10's quantum vibrations of the atoms that the zero-point terms cover, with those under 50 cm⁻¹ raised to that. The spread is that of the methods with dispersion. It isn't the whole error, since tunnelling, other paths, anharmonic motion and the other atoms' entropy are left out. None is given where a barrier is too low for the theory, or from a molecule that the method binds by under 3kT. They haven't been checked against measurements, and aren't rates of growth or etching.", "tables": [{"of": "From the surface before the step over the saddle.", "rates": [{"celsius": 700, "log10_per_second": {"r²SCAN+rVV10": 4.1, "HSE06-D3(BJ)": 3.8, "rev-vdW-DF2": 4.8, "RPBE": 4.2, "ωB97M-V": 3.1}, "spread_in_decades": 1.7}, {"celsius": 900, "log10_per_second": {"r²SCAN+rVV10": 5.5, "HSE06-D3(BJ)": 5.3, "rev-vdW-DF2": 6.1, "RPBE": 5.7, "ωB97M-V": 4.7}, "spread_in_decades": 1.4}, {"celsius": 1100, "log10_per_second": {"r²SCAN+rVV10": 6.6, "HSE06-D3(BJ)": 6.3, "rev-vdW-DF2": 7.1, "RPBE": 6.7, "ωB97M-V": 5.8}, "spread_in_decades": 1.3}]}]}, "states": {"about": "All of these are r²SCAN+rVV10's, unless a key names another method. An atom's number is its place in the cell, and a bonded neighbour is any atom within about 1.3 times the sum of the covalent radii, which at a saddle can be a mere contact. Energies count from the surface before the step, with any arriving gas far away. An imaginary wavenumber is from DFT's curvature along a direction that the optimiser's model gave, so its size is a lower limit. Stiff vibrations are the harmonic ones above 1300 cm⁻¹, of the atoms around the reacting bonds alone. A slab's gap and edges are those of the whole thin slab at its k-points, surface states and underside included, so they aren't the material's own. Those points omit Γ, so they can overstate even the slab's gap, and serve only to compare states. The dipole is the whole cell's, and is positive where its positive end is on top.", "in_order": [{"state": "the surface before the step", "is": "a minimum", "energy_eV": 0.0, "lengths_Å": {"H99–N4": 2.5, "N98–Ga5": 3.52, "N98–H99": 1.01}, "stiff_vibrations_per_cm": [1554, 3465, 3492, 3587], "bonded_neighbours_Å": {"N4": "Ga5 1.83, Ga2 1.84, Ga22 1.93", "Ga5": "N4 1.83, N7 1.89, N19 1.89", "N98": "H100 1.01, H99 1.01, Ga10 1.85", "H99": "N98 1.01"}, "bader_charges_e": {"N4": -1.57, "Ga5": 1.58, "N98": -1.29, "H99": 0.36}, "gap_eV": {"r²SCAN+rVV10": 2.5, "HSE06-D3(BJ)": 3.45}, "band_edges_from_the_vacuum_eV": {"r²SCAN+rVV10": {"highest_filled": -5.67, "lowest_empty": -3.17}, "HSE06-D3(BJ)": {"highest_filled": -6.23, "lowest_empty": -2.78}}, "dipole_e_Å": 0.0}, {"state": "the path's start", "is": "a minimum", "energy_eV": 0.0, "lengths_Å": {"H99–N4": 2.49, "N98–Ga5": 3.51, "N98–H99": 1.01}}, {"state": "the saddle", "is": "a saddle", "energy_eV": 1.74, "lengths_Å": {"H99–N4": 1.15, "N98–Ga5": 2.26, "N98–H99": 1.49}, "angles_deg": {"N98–H99–N4": 138, "H99–N98–Ga5": 65}, "imaginary_wavenumber_per_cm": 702, "stiff_vibrations_per_cm": [1841, 3469, 3506], "bonded_neighbours_Å": {"N4": "H99 1.15, Ga2 1.85, Ga5 1.93, Ga22 1.93", "Ga5": "N7 1.90, N4 1.93, N19 2.03, N98 2.26", "N98": "H100 1.02, Ga10 1.90, Ga5 2.26", "H99": "N4 1.15"}, "bader_charges_e": {"N4": -1.58, "Ga5": 1.6, "N98": -1.4, "H99": 0.5}, "gap_eV": {"r²SCAN+rVV10": 2.22, "HSE06-D3(BJ)": 3.05}, "dipole_e_Å": 0.14}, {"state": "the path's end", "is": "a minimum", "energy_eV": 1.66, "lengths_Å": {"H99–N4": 1.04, "N98–Ga5": 2.07, "N98–H99": 1.91}, "stiff_vibrations_per_cm": [3142, 3457, 3479], "bonded_neighbours_Å": {"N4": "H99 1.04, Ga2 1.86, Ga22 1.94, Ga5 1.96", "Ga5": "N7 1.92, N4 1.96, N98 2.07, N19 2.12", "N98": "H100 1.02, Ga10 1.92, Ga5 2.07", "H99": "N4 1.04"}, "bader_charges_e": {"N4": -1.53, "Ga5": 1.6, "N98": -1.38, "H99": 0.45}, "gap_eV": {"r²SCAN+rVV10": 2.12, "HSE06-D3(BJ)": 3.0}, "dipole_e_Å": 0.12}]}, "structures": {"about": "Positions in Å of the reacting groups and the atoms that hold them, with the vacuum along +z. The slab is periodic in its plane, so two bonded atoms may be printed a cell apart. The minima and saddles are r²SCAN+rVV10's.", "the path's start": "Ga2 6.25 0.11 13.43; N4 6.44 1.93 13.64; Ga5 4.78 2.67 13.43; N7 4.59 4.54 13.61; Ga10 6.50 5.26 13.80; N19 3.67 1.97 12.06; Ga22 7.36 2.63 12.10; N98 6.98 4.54 15.43; H99 7.21 3.55 15.36; H100 7.77 5.00 15.87", "the saddle": "Ga2 6.27 0.02 13.42; N4 6.52 1.84 13.55; Ga5 4.86 2.82 13.69; N7 4.45 4.66 13.48; Ga10 6.40 5.18 13.82; N19 3.75 2.01 12.20; Ga22 7.40 2.61 12.01; N98 6.37 3.77 15.08; H99 6.83 2.50 14.44; H100 6.42 4.01 16.07", "the path's end": "Ga2 6.26 -0.04 13.40; N4 6.53 1.80 13.52; Ga5 4.92 2.87 13.81; N7 4.43 4.69 13.45; Ga10 6.37 5.19 13.82; N19 3.78 2.02 12.24; Ga22 7.41 2.61 12.00; N98 6.25 3.78 15.12; H99 6.97 2.18 14.37; H100 6.02 4.13 16.05"}, "run_times": ["relaxations with the learned potential PET-MAD and D3(BJ) (100 atoms): 44 s on 8 vCPUs (Intel Xeon).", "search for the step's paths with the learned potential PET-MAD and D3(BJ) (100 atoms): 1,911 s on 16 vCPUs (AMD EPYC).", "r²SCAN+rVV10 relaxation in our DFT code, with the learned potential PET-MAD choosing the steps, 4 runs (100 atoms): 52 to 169 s each on 16 vCPUs (AMD EPYC, Intel Xeon).", "r²SCAN+rVV10 single point in our DFT code, with a search for lower electronic states, 7 runs (100 atoms): 75 to 195 s each on 16 vCPUs (AMD EPYC, AMD EPYC 9755, Intel Xeon).", "r²SCAN+rVV10 search for saddles and their ends in our DFT code, with the learned potential PET-MAD choosing the steps (100 atoms): 1,474 s on 16 vCPUs (Intel Xeon).", "rev-vdW-DF2 single point in our DFT code, with a search for lower electronic states, 2 runs (100 atoms): 66 to 77 s each on 16 vCPUs (AMD EPYC, Intel Xeon).", "RPBE single point in our DFT code, with a search for lower electronic states, 2 runs (100 atoms): 75 to 106 s each on 16 vCPUs (Intel Xeon, Intel Xeon 6975P-C).", "HSE06-D3(BJ) single point in our DFT code, with a search for lower electronic states, 2 runs (100 atoms): 612 to 1,161 s each on 16 vCPUs (AMD EPYC 9755, Intel Xeon).", "ωB97M-V single point in our DFT code, with a search for lower electronic states, 2 runs (100 atoms): 1,540 to 2,930 s each on 16 vCPUs (AMD EPYC, Intel Xeon).", "rev-vdW-DF2 single points on 2 structures in our DFT code, with a search for lower electronic states (100 atoms): 307 s on 16 vCPUs (Intel Xeon).", "RPBE single points on 2 structures in our DFT code, with a search for lower electronic states (100 atoms): 283 s on 16 vCPUs (Intel Xeon).", "HSE06-D3(BJ) single points on 2 structures in our DFT code, with a search for lower electronic states (100 atoms): 837 s on 16 vCPUs (AMD EPYC).", "ωB97M-V single points on 2 structures in our DFT code, with a search for lower electronic states (100 atoms): 5,944 s on 16 vCPUs (Intel Xeon).", "r²SCAN+rVV10 force constants by finite differences in our DFT code, 3 runs (100 atoms): 571 to 1,368 s each on 16 vCPUs (AMD EPYC, Intel Xeon).", "search for the lowest product with the learned potential PET-MAD and D3(BJ) (100 atoms): 274 s on 16 vCPUs (AMD EPYC)."]}